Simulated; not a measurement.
{"formula": "CaAg6Ga6", "space_group": "Immm", "property": "orbital make-up of the electronic states", "method": {"name": "r²SCAN, with Löwdin's projections of the states", "program": "our DFT code", "known_error": "In our tests on 61 crystals, our DFT code and VASP agreed within 0.05 eV on a centre and 1 point on a share nine times in ten, but another choice of orbitals often changes a share by 10 to 60% of itself, and typically moves a centre by 0.1 eV, or by 0.3 for an early metal's d and 0.7 for a metal's p."}, "notes": ["Our DFT code projects the states on free atoms' orbitals, made orthogonal by Löwdin's method, and our own script averages over energy, so counts and shares are approximate.", "A shell's centre is the mean energy of the middle 80% of its filled states, over all its element's atoms, and its marks are the means around their 10% and 90% points. Its count includes its share of the bonds, so a formally empty shell has one too.", "Energies are from the Fermi level, and states are counted down to −12 eV, or −17 for Ga 4s and Ga 4p. A shell may have gaps between its marks, so its centre is a mean and needn't be a level. Weight in a distant band can pull a mark far out, and the centre too.", "Densities of states are of both spins, and are converged to about 5%, except beside narrow peaks and in dips. Those at the Fermi level are averaged over about 0.1 eV, so beside a steep edge they take in its tail.", "The rest of the states lies in shells that aren't named, such as most elements' outer s, or in no orbital, as between the atoms. Most metals' empty p shells aren't projected on, so their neighbours' counts and shares take in part of that weight.", "The empty d shell of Ca is projected on for the shares, and not for the counts.", "The d shell of Ca is wide enough to take in part of the neighbours' states, so its weight at the Fermi level can be too high."], "values": {"filled_shells": {"Ag 4d": {"electrons_per_atom": 9.8, "centre_eV": -5.38, "lower_mark_eV": -6.4, "upper_mark_eV": -4.2}, "Ga 4s": {"electrons_per_atom": 1.2, "centre_eV": -6.73, "lower_mark_eV": -10.3, "upper_mark_eV": -1.4}, "Ga 4p": {"electrons_per_atom": 2.5, "centre_eV": -3.97, "lower_mark_eV": -8.5, "upper_mark_eV": -0.8}}, "states_at_the_fermi_level_per_eV_per_atom": 0.3, "mean_states_per_eV_per_atom_in_ranges_from_the_fermi_level": {"−1.5 to 0 eV": 0.29, "−0.3 to 0 eV": 0.3, "0 to 0.3 eV": 0.32, "0 to 1.5 eV": 0.31}, "shares_at_the_fermi_level_percent": {"Ga 4p": 44, "Ga 4s": 15, "Ca 3d": 10, "Ag 4d": 8, "the rest": 22}, "states_at_the_fermi_level_per_eV_per_atom_of_its_element": {"Ca 3d": 0.4, "Ag 4d": 0.053, "Ga 4s": 0.094, "Ga 4p": 0.28}}, "structure": {"cell": {"a": 5.262, "b": 9.284, "c": 9.482}, "sites": [["Ca", "2a", 0, 0, 0], ["Ag", "4g", 0, 0.3476, 0], ["Ag", "4i", 0, 0, 0.3506], ["Ag", "4j", 0.5, 0, 0.2155], ["Ga", "4h", 0, 0.2875, 0.5], ["Ga", "8k", 0.25, 0.25, 0.25]], "relaxed_in": "r²SCAN", "starting_structure": "a calculated one from the Alexandria database"}, "ground_state": {"method": "r²SCAN", "program": "our DFT code", "energy_above_hull_meV_per_atom": 80, "magnetic_order": "none"}, "notes_on_the_results": {"notes": ["Within 1.5 eV of the Fermi level the density of states, per eV and atom and averaged over about 0.1 eV, is highest (0.34) at +0.15 eV. Within 1.5 eV of the Fermi level it is lowest (0.23) at −0.45 eV."]}, "run_times": {"this_property": ["Our DFT code, r²SCAN single point with density of states, 2 runs (13 atoms, 8×8×8 k-mesh, 14×14×14 k-mesh for the density of states): 47 to 94 s each on 16 vCPUs.", "Of these, the runs added for the analysis of the shells (methods run: r²SCAN) used 25 vCPU-minutes.", "Of these, the runs added for the analysis of the Fermi level (methods run: r²SCAN) used 13 vCPU-minutes.", "A calculation may also rest on runs that weren't added for it."]}}